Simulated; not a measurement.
{"formula": "SrGa2O4", "space_group": "P2_1/c", "property": "surface energy and band edges", "of": {"face": "(1 0 0)", "termination": "O, with O at 0.14 Å and Ga at 0.52 Å beneath it as cut"}, "method": {"name": "r²SCAN on a slab, with HSE06 for the band edges that are marked so", "program": "dft", "known_error": "In our tests on ten faces, ionisation energies were on average 0.4 eV off in HSE06 and 0.8 in r²SCAN, and up to 1.1 and 1.7 too low (MgO), and seven faces' affinities 0.3 and 0.4 eV off on average, and up to 0.9 and 1.2; the surface energy is untested."}, "notes": ["The band edges are the crystal's own, and leave out the face's states in the gap.", "The cut breaks 9.3 Sr–O (2.49 to 3.09 Å) and 3.1 Ga–O (1.83 Å) bonds per nm², besides 2.3 Sr–O (3.28 Å) contacts, for the two new faces together.", "The slab is bare and stoichiometric. A learned potential (PET-OMat) chose its cut and starting positions, from which r²SCAN relaxed it, with its middle held. A reconstruction may have been missed.", "The remaining notes are on the crystal's structure and ground state.", "The gap in r²SCAN is typically 20 to 30% too narrow, by our tests."], "caution": "Some of these results are doubtful; see the notes after them.", "structure": {"cell": {"a": 8.119, "b": 10.752, "c": 12.002, "beta": 131.05}, "sites": [["Sr", "4e", 0.2035, 0.1532, 0.1994], ["Sr", "4e", 0.2208, 0.6089, 0.2256], ["Ga", "4e", 0.1683, 0.1144, 0.905], ["Ga", "4e", 0.2585, 0.6142, 0.9296], ["Ga", "4e", 0.3486, 0.1371, 0.5677], ["Ga", "4e", 0.4025, 0.6348, 0.593], ["O", "4e", 0.0829, 0.5353, 0.7498], ["O", "4e", 0.1056, 0.2413, 0.4542], ["O", "4e", 0.1852, 0.7164, 0.4163], ["O", "4e", 0.2449, 0.5197, 0.0524], ["O", "4e", 0.3165, 0.0266, 0.0794], ["O", "4e", 0.3144, 0.1165, 0.8355], ["O", "4e", 0.4524, 0.135, 0.472], ["O", "4e", 0.4637, 0.7176, 0.7516]], "relaxed_in": "r²SCAN", "starting_structure": "a calculated one from the Materials Project", "slab": {"atoms": 168, "thickness_A": 18.4, "surface_cell": {"a": 10.75, "b": 12.0, "gamma": 90.0}}}, "values": {"surface_energy_J_per_m2": 0.97, "ionisation_energy_eV": 6.67, "electron_affinity_eV": 3.26, "ionisation_energy_hse06_eV": 7.47, "electron_affinity_hse06_eV": 2.94, "gap_at_face_eV": 2.23, "filled_surface_states_above_valence_top_eV": 1.19, "tensile_surface_stress_averaged_over_directions_N_per_m": 0.8, "outer_atoms_move_out_from_slab_middle_A": {"O": -0.29}}, "ground_state": {"method": "r²SCAN", "program": "dft", "energy_above_hull_meV_per_atom": 0, "magnetic_order": "none"}, "notes_on_the_results": {"notes": ["The surface stress isn't converged with thickness: a thinner slab gives 0.6 N/m."]}, "run_times": {"this_property": ["The learned potential PET-OMat, first guess at the structure, which DFT may not use (56 atoms): 14 s on 4 vCPUs (Intel Xeon).", "The learned potential PET-OMat, screening and relaxations of candidate slabs, 4 runs: from 2.3 min (at most 128 atoms, 1 face) to 11 min (at most 128 atoms, 9 faces) on 16 vCPUs, summing to 23 min.", "r²SCAN relaxation in a fixed cell, 10 runs (4 k-points, cell with vacuum): from 30 s (56 atoms, 7 steps) to 3.4 min (168 atoms, 7 steps) on 16 vCPUs (AMD EPYC), summing to 20 min.", "r²SCAN single point, 17 runs: from 17 s (56 atoms, 3×3×3 k-mesh) to 1.8 min (112 atoms, 9 k-points, cell with vacuum) on 16 vCPUs, summing to 15 min.", "r²SCAN single point with band energies, 6 runs: from 19 s (56 atoms, 12 k-points, bands at 1 k-point) to 5.7 min (168 atoms, 6 k-points, bands at 14 k-points, cell with vacuum) on 16 vCPUs (AMD EPYC), summing to 21 min.", "r²SCAN single point with band energies (56 atoms, 8 k-points, bands at 1 k-point): 35 s on 4 vCPUs (AMD EPYC).", "HSE06 single point with band energies (56 atoms, 8 k-points, bands at 2 k-points): 54 s on 32 vCPUs (AMD EPYC).", "HSE06 single point, 2 runs (112 atoms, cell with vacuum): 42 min (4 k-points) and 72 min (2 k-points) on 32 vCPUs.", "HSE06 single point, 2 runs (56 atoms, 4 k-points, cell with vacuum): 19 min each on 16 vCPUs (AMD EPYC).", "Together these used 93 vCPU-hours.", "These runs were for 5 cuts of its faces together."]}}